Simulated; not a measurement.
{"formula": "Sr2BN2F", "space_group": "Pnma", "property": "point defect", "of": {"defect": "N vacancy", "site": ["N", "4c", 0.3173, 0.25, 0.7293]}, "method": {"name": "HSE06 supercell at one k-point, with the atoms held where r²SCAN left them after a search in PBEsol, and corrected for its size", "program": "VASP 6.6.1, with our DFT code for the band gap and the permittivities, and pydefect 0.10.1 for the correction", "known_error": "Seven anion vacancies' levels were 0.5 eV from measured ones on average."}, "notes": ["Each charge's spin was chosen at a k-point that splits degenerate levels, and in PBEsol unless another came close there, so a higher one may be the true one.", "The remaining notes are on the crystal's structure and ground state.", "The gap in r²SCAN is typically 20 to 30% too narrow, by our tests."], "caution": "Some of these results are doubtful; see the notes after them.", "values": {"host_band_gap_eV": 3.74, "stable_charges": null, "transition_levels": [{"charges": "+1/0", "above_valence_band_eV": null, "below_conduction_band_eV": null}, {"charges": "0/-1", "above_valence_band_eV": null, "below_conduction_band_eV": null}]}, "structure": {"cell": {"a": 9.865, "b": 3.908, "c": 10.197}, "sites": [["Sr", "4c", 0.0262, 0.25, 0.1616], ["Sr", "4c", 0.1767, 0.25, 0.5201], ["B", "4c", 0.2289, 0.25, 0.8276], ["N", "4c", 0.1472, 0.25, 0.9337], ["N", "4c", 0.3173, 0.25, 0.7293], ["F", "4c", 0.4538, 0.25, 0.1005]], "relaxed_in": "r²SCAN", "starting_structure": "a measured one from the Crystallography Open Database"}, "ground_state": {"method": "r²SCAN", "program": "our DFT code", "energy_above_hull_meV_per_atom": 0, "magnetic_order": "none"}, "notes_on_the_results": {"notes": ["Charges from +3 to −3 were calculated, in a supercell of 72 atoms whose images lie 9.9 Å apart. There, at one mean-value k-point, away from Γ, VASP relaxed 13 defect structures with PBEsol, and then, with r²SCAN, the best at each charge that the defect held. A relaxation stops, often at its first step in the second functional, once it is predicted to gain under 4 meV more in the first or 8 meV in the second, and that gain is counted. One that runs out of steps may have up to 50 meV left. The size correction (after Kumagai and Oba) uses a static permittivity of 9.4 to 10.4 by axis. Of two sites it is on the one that is lowest at a charge of +3, by 0.28 eV in PBEsol. Its other charges were started only there, and on another site its levels may differ.", "VASP then ran HSE06 on three of the defect's structures and on the perfect cell, with the atoms held. Those are the states that were stable in r²SCAN or might become so, and the hybrid hasn't tested any other charge. The valence-band top is the perfect cell's highest level, moved by r²SCAN's step from its k-point to the true top, and the gap of 3.7 eV is HSE06's by our DFT code.", "As the Fermi level rises through the gap, the defect's charge seems to go from +1 to 0, then −1. (+1/0) isn't settled: at a charge of 0, the study in r²SCAN, with self-interaction taken out, traps its electron, and the hybrid binds it less than that study does, and by under 0.6 eV if at all, on a structure from that study. Whatever that state's energy, the charges +1 and −1 cross 3.39 eV above the valence-band top and 0.35 eV below the conduction-band bottom, so the donor level is at least that deep. (0/−1) isn't settled: at a charge of 0, the study in r²SCAN, with self-interaction taken out, traps its electron, and the hybrid binds it less than that study does, and by under 0.6 eV if at all, on a structure from that study. The charge of −1 may not be stable at all, since the state at a charge of 0 may lie lower.", "Counting from the valence-band top, the study from r²SCAN's energies, in the same gap, has (+1/0) at 2.62 eV. That study's energy at a charge of 0 isn't plain r²SCAN's, whose self-interaction tends to spread a carrier. The trapped electron's energy is taken from its orbital, as calculated in the same structure without that carrier. Not all of that study's levels are settled.", "At a charge of +1, its nearest B (at first 1.33 Å away) moves about 0.25 Å inwards. At a charge of −1, with two unpaired electrons and 44% of the atoms' spin on one B and one N, its nearest B (at first 1.33 Å away) moves about 0.05 Å outwards.", "With self-interaction taken out, the study in r²SCAN traps an electron 1.12 eV from the conduction-band bottom, at a charge of 0. Methods can differ by half an eV or more on such a carrier, even on one structure.", "These further numbers aren't settled. A state at a charge of 0 isn't counted, since a carrier is bound less than in r²SCAN with its self-interaction taken out. If it is counted, then by HSE06's own states, at +1, 0 and −1, (+1/0) lies 0.45 eV below the conduction-band bottom, and (0/−1) lies 0.24 eV below the conduction-band bottom.", "No starting structure put a second electron into the first one's distortion, so a state with two may lie lower than any here, which would deepen its level or add one.", "HSE06 often makes so wide a gap too narrow, by a few tenths of an eV or, in the widest, by over 2 eV, so levels may lie further from one edge or both than is given, and one just inside the true gap may be missed."]}, "run_times": {"this_property": ["Our DFT code, r²SCAN single point (24 atoms, 24 k-points): 14 s on 4 vCPUs (AMD EPYC).", "Our DFT code, HSE06 single point (24 atoms, 12 k-points): 58 s on 16 vCPUs (AMD EPYC).", "Our DFT code, r²SCAN single point with band energies (24 atoms, 48 k-points, bands at 4 k-points): 24 s on 4 vCPUs (AMD EPYC).", "Our DFT code, r²SCAN DFPT Γ-point phonons, permittivity and Born charges with their ground state (24 atoms, 24 k-points, further k-points of its own for the field's response): 51 s on 16 vCPUs (AMD EPYC).", "pydefect, finite-size charge corrections, 20 runs: 2 to 5 s each on 4 vCPUs, summing to 50 s.", "Its runs, timed or not, include those on the perfect crystal, and the semilocal search for the defect's structures."]}}